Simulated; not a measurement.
{"formula": "NaBa2CuO4", "space_group": "P4/mmm", "property": "band gap", "method": {"name": "HSE06, without phonons or spin–orbit coupling, but for the values that name the coupling", "program": "dft", "known_error": "In our one test on a compound with trivalent Cu, Ag or Au, the mixed-valent AgO, HSE06's gap was a few tenths of an eV narrower than the measured one, though it often overstates other metals' gaps between d levels."}, "notes": ["If this gap lies between the filled and the empty d levels of Cu, HSE06 may overstate it, since in pyrite it sets such levels over 1 eV farther apart than GW does (Zhang and Jiang, 2021, Front. Chem. 9, 747972)."], "caution": "The crystal's structure or ground state is in some doubt; see the notes after the results.", "values": {"band_gap_eV": 2.12, "gap_type": "indirect", "valence_top_at": "Z", "conduction_bottom_at": "M", "least_direct_gap_eV": 2.41, "least_direct_gap_at": "M", "band_gap_with_spin_orbit_eV": 2.12}, "structure": {"cell": {"a": 5.874, "c": 3.694}, "sites": [["Na", "1a", 0, 0, 0], ["Ba", "2e", 0, 0.5, 0.5], ["Cu", "1c", 0.5, 0.5, 0], ["O", "4j", 0.275, 0.275, 0]], "relaxed_in": "r²SCAN", "starting_structure": "a calculated one, made by putting other elements into a structure from the Materials Project or the Crystallography Open Database and relaxing it with the learned potential PET-OMat"}, "ground_state": {"method": "r²SCAN", "program": "dft", "energy_above_hull_meV_per_atom": 28, "band_gap_eV": 0.91, "magnetic_order": "none"}, "notes_on_the_results": {"notes": ["Spin–orbit coupling doesn't change the gap in r²SCAN on this structure, and so is taken not to change HSE06's.", "In hindsight, the test on AgO probably shows no error of HSE06's.", "The remaining notes are on the crystal's structure and ground state.", "The crystal lies 28 meV per atom above another structure of this formula, one from our own calculations in space group I4/mmm."]}, "run_times": {"this_property": ["HSE06 single point (8 atoms, 128 k-points): 13 s on 16 vCPUs (Intel Xeon).", "r²SCAN+SOC single point with band energies (8 atoms, 128 k-points, with a search for the band edges over many further k-points): 7 s on 16 vCPUs (Intel Xeon).", "Together these used 5.3 vCPU-minutes.", "Of these, the runs added for a study of the band edges with spin–orbit coupling (methods run: r²SCAN+SOC) used 1.9 vCPU-minutes.", "A calculation may also rest on runs that weren't added for it."]}}